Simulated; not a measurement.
{"formula": "Cu2PuBr6", "space_group": "P2_1/c", "property": "relaxed structure and formation energy", "method": {"name": "r²SCAN+rVV10", "program": "dft", "known_error": "On compounds of Pa to Cm in our tests, with or without rVV10, it missed over 50 measured formation enthalpies by 0.07 to 0.08 eV per atom and 147 volumes by 2.2% on average."}, "notes": ["DFT took every step of the relaxation. No distortion of lower symmetry was looked for, except any that an order of spins or orbitals brings, so the crystal may be unstable against one.", "The values with spin–orbit coupling rest on a further run, with no atom moved and the spins started along c. All the others leave it out. With Pa to Cm we haven't tested the coupling's effect on the formation energy against measurement, and it can differ much between functionals and between programs.", "The hull is built from a list of measured and predicted phases of these elements, in the same method. Most of those were relaxed by a learned potential and then loosely by DFT, which in a few left the potential's cell as it was.", "In our tests the cohesive energies of 22 transition metals missed by 0.4 eV per atom on average, and a compound carries its elements' errors in proportion.", "In our tests the cohesive energies of Th to Cm missed by up to 1 eV per atom.", "The density takes Pu's mass number as 244.", "A label such as Br1 counts that element's sites, in the structure's order.", "The formation energy is relative to fcc Cu, distorted δ-Pu (not its usual form, antiferromagnetic in r²SCAN+rVV10, unlike the real metal) and solid Br₂.", "r²SCAN binds monovalent Cu in halides too weakly against divalent Cu and the metal, by 0.3 to 0.5 eV for each Cu atom in our tests against measurement. So it makes the real CuCl, CuBr and CuI unstable, and halides with less Cu too stable.", "A partly filled 5f shell has several states in r²SCAN, and a calculation can end in one that is up to 0.1 eV per atom above the lowest, with another gap and another ranking of the magnetic orders.", "The moments on plutonium are the spins alone, without the orbital moment, which opposes the spin and is usually as large or larger. The real moments on plutonium, and their order, may be quite different, or they may vanish. With five 5f electrons plutonium's real moment is about 1 μB at most, and with six it is zero, so a larger spin here doesn't mean a larger real moment.", "Plutonium has no stable isotope, so this crystal is radioactive.", "r²SCAN+rVV10 can choose the wrong magnetic order, or give one to a crystal that really has none."], "caution": "Some of these results are doubtful; see the notes after them.", "values": {"formation_energy_eV_per_atom": -1.065, "energy_above_hull_meV_per_atom": 23, "cohesive_energy_eV_per_atom": 3.38, "band_gap_eV": 0.3, "gap_is_direct": false, "least_direct_gap_eV": 0.33, "density_g_per_cm3": 5.58, "volume_Å3_per_atom": 28.11, "magnetic_order": "ferromagnetic", "kind_of_order_is_decided_in_this_method": true, "net_moment_μB_per_formula_unit": 4.0, "formation_energy_with_spin_orbit_eV_per_atom": -1.07, "band_gap_with_spin_orbit_eV": 0.36, "dimensions_of_bonding": 3, "is_polar": false, "nearest_neighbours_Å": {"Cu–Br": 2.36, "Pu–Br": 2.77}, "neighbours": {"Cu": "4 Br at 2.36 to 2.59 Å and 1 Pu at 3.28 Å [CuBr₄ tetrahedron, angles 101 to 116°]", "Pu": "6 Br (2 at 2.77, 2 at 2.79 and 2 at 2.83 Å) and 2 Cu at 3.28 Å [PuBr₆ octahedron]", "Br1": "1 Cu at 2.38 Å and 1 Pu at 2.79 Å", "Br2": "1 Cu at 2.36 Å and 1 Pu at 2.77 Å", "Br3": "2 Cu at 2.41 and 2.59 Å and 1 Pu at 2.83 Å"}, "lowest_mixture_of_other_formulas": [{"formula": "PuBr3", "space_group": "C2/m", "share_of_atoms": 0.444, "formation_energy_eV_per_atom": -1.936, "structure_is_from": "the Materials Project"}, {"formula": "Cu3Br4", "space_group": "P-43m", "share_of_atoms": 0.389, "formation_energy_eV_per_atom": -0.405, "structure_is_from": "OQMD"}, {"formula": "CuBr2", "space_group": "C2/m", "share_of_atoms": 0.167, "formation_energy_eV_per_atom": -0.422, "structure_is_from": "the Materials Project"}], "energy_above_that_mixture_meV_per_atom": 23}, "structure": {"cell": {"a": 6.407, "b": 6.672, "c": 13.341, "beta": 117.46}, "sites": [["Cu", "4e", 0.546, 0.1479, 0.1502], ["Pu", "2a", 0, 0, 0], ["Br", "4e", 0.0632, 0.6717, 0.3253], ["Br", "4e", 0.2587, 0.1686, 0.4978], ["Br", "4e", 0.4129, 0.6814, 0.6676]], "relaxed_in": "r²SCAN+rVV10", "before_relaxation": {"source": "a calculated one from the Alexandria database", "space_group": "P2_1/c", "cell": {"a": 6.648, "b": 8.044, "c": 13.665, "beta": 111.94}, "sites": [["Cu", "4e", 0.4948, 0.134, 0.0649], ["Pu", "2a", 0, 0, 0], ["Br", "4e", 0.1506, 0.737, 0.3892], ["Br", "4e", 0.196, 0.2449, 0.4286], ["Br", "4e", 0.3843, 0.5366, 0.6771]]}}, "notes_on_the_results": {"notes": ["The crystal's relaxation moved far from the starting structure.", "Through its 4 Br, Cu shares an edge with 1 Pu, and corners with 2 Cu (Cu–Br–Cu 127°) and 2 Pu. Through its 6 Br, Pu shares edges with 2 Cu, and corners with 4 Cu.", "The crystal's strongest bonds, judged by their lengths, formed chains before its relaxation, and now form a three-dimensional network. A bond that joins them, Cu–Br, has shortened from 4.24 to 2.59 Å.", "Started from a learned potential's guess instead, DFT relaxes the crystal into another form, which isn't clearly lower.", "Another structure of this formula, one from Alexandria in space group P2_1/c too, lies 5 meV per atom above the crystal, which counts as a tie, and its volume is about 3% larger.", "The band gap is indirect, from a point near k = (0.33, 0, −0.25) to the zone-boundary point k = (0.5, 0, 0). At their nearest, the two edges' k-points lie 0.27 Å⁻¹ apart. Both edges of the gap belong to the majority spin. The least direct gap within one spin lies at the zone-boundary point k = (0.5, 0, 0). r²SCAN puts the filled 5f levels of plutonium too high and the empty ones too low, so the real gap may be much wider than r²SCAN's, as it was by 1.5 to 2 eV in our tests of three dioxides. Here k is in the reciprocal axes of the conventional cell.", "Spin–orbit coupling changes the gap by at most a third, and on average narrows the direct gaps by under a third of the least one, so the bands are taken not to be inverted by it."]}, "run_times": {"relaxation_and_ground_state": ["The learned potential PET-OMat, first guess at the structure, which DFT may not use (18 atoms): 10 s on 4 vCPUs (AMD EPYC).", "r²SCAN+rVV10 single point, 37 runs (spin-polarised): from 45 s (18 atoms, 24 k-points, light settings) to 23 min (36 atoms, 36 k-points) on 16 vCPUs (Intel Xeon), summing to 3.5 h.", "r²SCAN+rVV10 relaxation, 8 runs (spin-polarised): from 70 s (18 atoms, 18 k-points, 2 steps) to 31 min (18 atoms, 18 k-points, 12 steps) on 16 vCPUs (Intel Xeon), summing to 97 min.", "r²SCAN+rVV10 relaxation, with its SCF unconverged (18 atoms, 18 k-points, spin-polarised): 3.0 min on 16 vCPUs (Intel Xeon).", "r²SCAN+rVV10 single point with band energies, 3 runs (18 atoms, spin-polarised): from 1.8 min (24 k-points, bands at 18 k-points) to 3.8 min (72 k-points, bands at 98 k-points) on 16 vCPUs (Intel Xeon), summing to 8.6 min.", "r²SCAN+rVV10+SOC single point with band energies, 2 runs (18 atoms, 24 k-points): 7.3 min (bands at 18 k-points) and 15 min (with a search for the band edges over many further k-points) on 16 vCPUs.", "Together these used 91 vCPU-hours."]}}